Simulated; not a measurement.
{"formula": "Hf3RhCu2Al3", "space_group": "P-62m", "property": "electric field gradients and quadrupole couplings", "method": {"name": "r²SCAN", "program": "dft", "known_error": "In our tests on 74 crystals, 83 quadrupole couplings of various elements lay typically 10% from the measured ones, and within 25% four times in five, though small ones can be far off."}, "notes": ["The gradients are for atoms at rest. Vzz is the tensor's principal value of largest size. A coupling is the size of eQVzz/h, for the isotope's tabulated quadrupole moment Q (Stone, IAEA, INDC(NDS)-0833, 2021).", "Spin–orbit coupling is left out, which can move the gradients at and beside Hf. In our tests it moved some heavy elements' by next to nothing, and Bi's in Bi₂Se₃ by over half."], "caution": "Some of these results are doubtful; see the notes after them.", "structure": {"cell": {"a": 6.478, "c": 4.05}, "sites": [["Hf", "3f", 0.4208, 0, 0], ["Rh", "1a", 0, 0, 0], ["Cu", "2d", "1/3", "2/3", 0.5], ["Al", "3g", 0.7533, 0, 0.5]], "relaxed_in": "r²SCAN", "starting_structure": "a calculated one from the Open Quantum Materials Database"}, "values": {"sites": {"Hf": {"Vzz_1e21_V_per_m2": -14.9, "asymmetry": 0.01, "isotope": "177Hf", "quadrupole_coupling_size_MHz": 1212, "highest_NQR_line_MHz": 260}, "Rh": {"Vzz_1e21_V_per_m2": -5.49, "asymmetry": 0.0}, "Cu": {"Vzz_1e21_V_per_m2": -3.31, "asymmetry": 0.0, "Vzz_axis": "along c", "isotope": "63Cu", "quadrupole_coupling_size_MHz": 17.6, "highest_NQR_line_MHz": 8.81}, "Al": {"Vzz_1e21_V_per_m2": -1.12, "asymmetry": 0.3, "isotope": "27Al", "quadrupole_coupling_size_MHz": 3.96, "highest_NQR_line_MHz": 1.17}}}, "ground_state": {"method": "r²SCAN", "program": "dft", "energy_above_hull_meV_per_atom": 0, "magnetic_order": "none"}, "notes_on_the_results": {"notes": ["By Löwdin's projections, Cu's d orbitals hold 9.61 electrons, and dxy + dx²−y² − (dxz + dyz)/2 − dz² is +0.01, with z along the axis of Vzz. These counts move charge from anions to cations, so they compare only between sites with like neighbours, and to about 0.03 electron. A positive imbalance makes Vzz more positive, but uneven p orbitals, which aren't counted, often outweigh it.", "At Hf, Rh and Al, a coarser mesh of k-points may change the gradient by up to a quarter, or by 0.04 × 10²¹ V/m² where it is small."]}, "run_times": {"this_property": ["r²SCAN single point with electric field gradients (9 atoms, 3,380 k-points): 25 s on 16 vCPUs (AMD EPYC).", "r²SCAN single point with electric field gradients (9 atoms, 1,600 k-points): 54 s on 4 vCPUs (AMD EPYC).", "r²SCAN single point (9 atoms, 768 k-points): 37 s on 4 vCPUs (AMD EPYC).", "Together these used 13 vCPU-minutes."]}}